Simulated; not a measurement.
{"formula": "Be2CoF6", "space_group": "C2/c", "property": "band gap", "method": {"name": "HSE06, without phonons or spin–orbit coupling", "program": "dft", "known_error": "In our tests on 44 magnetic insulators of 3d metals, HSE06 missed the measured gap, mostly an edge of absorption, by 0.7 eV on average, and was usually too wide."}, "notes": ["Excitations within a partly filled d shell can absorb light far below this gap.", "Coordinates of k are in the reciprocal axes of the conventional cell.", "The remaining notes are on the crystal's structure and ground state.", "r²SCAN+U can choose the wrong magnetic order, or give one to a crystal that really has none."], "caution": "The crystal's structure or ground state is in some doubt; see the notes after the results.", "structure": {"cell": {"a": 9.554, "b": 8.722, "c": 5.154, "beta": 109.78}, "sites": [["Be", "8f", 0.1966, 0.0809, 0.2337], ["Co", "4e", 0, 0.3884, 0.25], ["F", "8f", 0.1267, 0.4336, 0.6509], ["F", "8f", 0.1422, 0.0098, 0.4596], ["F", "8f", 0.1476, 0.2475, 0.189]], "relaxed_in": "r²SCAN+U (U = 2.3 eV on Co)", "starting_structure": "a calculated one from the Alexandria database"}, "values": {"band_gap_eV": 5.31, "gap_type": "direct", "valence_top_at": "zone-boundary point k = (1, 0, −0.5)", "conduction_bottom_at": "zone-boundary point k = (1, 0, −0.5)", "least_direct_gap_eV": 5.31, "sizes_of_the_largest_moments_within_atomic_spheres_μB": {"Co": 2.63}}, "ground_state": {"method": "r²SCAN+U", "program": "dft", "energy_above_hull_meV_per_atom": 26, "band_gap_eV": 4.14, "magnetic_order": "antiferromagnetic", "kind_of_order_is_decided_in_this_method": false}, "notes_on_the_results": {"notes": ["The valence bands are as high at the zone-boundary point k = (1, 0, 0), to within 0.01 eV.", "The remaining notes are on the crystal's structure and ground state.", "The magnetic order is undecided, since the lowest states are too close to rank with confidence.", "The gap depends on the order: in r²SCAN+U and on the same k-points, another state, with a net moment of 3.0 μB per formula unit, has a gap that is 0.06 eV narrower."]}, "run_times": {"this_property": ["HSE06 single point with band energies (18 atoms, 30 k-points, bands at 6 k-points, spin-polarised): 52 s on 16 vCPUs (Intel Xeon)."]}}